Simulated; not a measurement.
{"formula": "NaGdHgF6", "space_group": "P3", "property": "effective masses", "method": {"name": "r²SCAN without spin–orbit coupling or phonons, as the bare bands' conductivity masses, averaged over each edge's carriers at 300 K", "program": "The DFT code and BoltzTraP2 26.3.1", "known_error": "We have no test on magnets or on bands as narrow as its holes', whose masses depend strongly on the functional, and whose real carriers often hop as small polarons."}, "notes": ["A carrier's mass is the harmonic mean over directions.", "The distance to the next band is the least at one k-point, among the states within 0.1 eV of the edge.", "A density-of-states mass is that of one band with both spins which would hold as many carriers.", "Spin–orbit coupling on its heavy atoms can change the masses markedly.", "The moments are held in their order, which a real crystal may have lost at 300 K. Another order, even of nearly the same energy, can halve or double a heavy mass.", "Coordinates of k are in the reciprocal axes of the conventional cell.", "The remaining notes are on the crystal's structure and ground state.", "The gap of a halide in r²SCAN is typically 25 to 35% too narrow, by our tests.", "With spin–orbit coupling a gap in r²SCAN is usually too narrow, so it needn't be nearer the real one than the gap without.", "r²SCAN can choose the wrong magnetic order, or give one to a crystal that really has none."], "caution": "The crystal's structure or ground state is in some doubt; see the notes after the results.", "values": {"electron_mass_mₑ": 0.67, "electron_masses_by_direction_mₑ": {"in the ab plane": 0.73, "along c": 0.59}, "electron_density_of_states_mass_mₑ": 0.53, "effective_density_of_conduction_states_at_300_K_per_cm3": 9.7e+18, "conduction_bottom_at": "Γ", "distance_to_the_next_conduction_band_of_its_spin_eV": 2.17, "distance_to_the_conduction_bottom_of_the_other_spin_eV": 0.02, "hole_mass_mₑ": 5.7, "hole_masses_by_direction_mₑ": {"in the ab plane": 5.7, "along c": 5.7}, "hole_density_of_states_mass_mₑ": 8.9, "effective_density_of_valence_states_at_300_K_per_cm3": 6.6e+20, "valence_top_at": "near k = (0, 0, 0.36)", "distance_to_the_next_valence_band_of_its_spin_eV": 0.0, "distance_to_the_valence_top_of_the_other_spin_eV": 0.03}, "structure": {"cell": {"a": 6.024, "c": 3.622}, "sites": [["Na", "1a", 0, 0, 0], ["Gd", "1b", "1/3", "2/3", 0.3232], ["Hg", "1c", "2/3", "1/3", 0.8115], ["F", "3d", 0.0928, 0.4004, 0.8211], ["F", "3d", 0.373, 0.3034, 0.3149]], "relaxed_in": "r²SCAN", "starting_structure": "a calculated one, made by putting other elements into a structure from the Materials Project or the Crystallography Open Database and relaxing it with the learned potential PET-OMat"}, "ground_state": {"method": "r²SCAN", "program": "dft", "energy_above_hull_meV_per_atom": 0, "magnetic_order": "ferromagnetic", "kind_of_order_is_decided_in_this_method": false}, "notes_on_the_results": {"notes": ["Two bands of one spin meet at the valence top, to within 5 meV.", "The remaining notes are on the crystal's structure and ground state.", "The magnetic order is undecided, since the lowest states are too close to rank with confidence."]}, "run_times": {"this_property": ["r²SCAN single point with band energies, 5 runs (9 atoms, 360 k-points, spin-polarised): from 14 s (bands at 94 k-points) to 35 s (bands at 320 k-points) on 16 vCPUs (Intel Xeon), summing to 2.0 min.", "r²SCAN single point with band energies (9 atoms, 360 k-points, bands at 1 k-point, spin-polarised): 22 s on 4 vCPUs (AMD EPYC).", "BoltzTraP2, band interpolation and Boltzmann transport (9 atoms, 12 bands, 440 irreducible k-points): 10 s on 4 vCPUs (AMD EPYC).", "Together these used 35 vCPU-minutes."]}}